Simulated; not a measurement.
{"formula": "RbGaBr3", "space_group": "P2_1/c", "property": "effective masses", "method": {"name": "r²SCAN+rVV10 without spin–orbit coupling or phonons, as the bare bands' conductivity masses, averaged over each edge's carriers at 300 K", "program": "The DFT code and BoltzTraP2 26.3.1", "known_error": "We have no test on bands as narrow as its holes', whose masses depend strongly on the functional, and whose real carriers often hop as small polarons, while in our tests the electrons' masses of 12 semiconductors were 8% off HSE06's."}, "notes": ["A carrier's mass is the harmonic mean over directions.", "The distance to the next band is the least at one k-point, among the states within 0.1 eV of the edge.", "Coordinates of k are in the reciprocal axes of the conventional cell.", "The remaining notes are on the crystal's structure and ground state.", "The gap of a halide in r²SCAN+rVV10 is typically 25 to 35% too narrow, by our tests."], "caution": "The crystal's structure or ground state is in some doubt; see the notes after the results.", "values": {"electron_mass_mₑ": 2.7, "electron_masses_by_direction_mₑ": {"at 18° from the normal to the ab plane": 1.4, "along b": 3.7, "at 18° from a": 9.8}, "electron_density_of_states_mass_mₑ": 3.5, "effective_density_of_conduction_states_at_300_K_per_cm3": 1.7e+20, "conduction_bottom_at": "zone-boundary point k = (0.5, 0, 0)", "distance_to_the_next_conduction_band_eV": 0.0, "hole_mass_mₑ": 5.5, "hole_masses_by_direction_mₑ": {"at 15° from a": 4.0, "at 15° from the normal to the ab plane": 5.4, "along b": 9.1}, "hole_density_of_states_mass_mₑ": 5.8, "effective_density_of_valence_states_at_300_K_per_cm3": 3.5e+20, "valence_top_at": "Γ", "distance_to_the_next_valence_band_eV": 0.0}, "structure": {"cell": {"a": 7.347, "b": 8.823, "c": 12.738, "beta": 122.46}, "sites": [["Rb", "4e", 0.1907, 0.1262, 0.246], ["Ga", "4e", 0.1258, 0.5972, 0.0603], ["Br", "4e", 0.0664, 0.184, 0.9349], ["Br", "4e", 0.3178, 0.6894, 0.9703], ["Br", "4e", 0.372, 0.5184, 0.2693]], "relaxed_in": "r²SCAN+rVV10", "starting_structure": "a calculated one from the Alexandria database"}, "ground_state": {"method": "r²SCAN+rVV10", "program": "dft", "energy_above_hull_meV_per_atom": 0, "magnetic_order": "none"}, "notes_on_the_results": {"notes": ["The remaining notes are on the crystal's structure and ground state.", "Learned potentials relaxed some other structures of this formula and put them higher, and DFT didn't calculate them, so one may still be lower."]}, "run_times": {"this_property": ["r²SCAN+rVV10 single point with band energies, 6 runs (20 atoms, 12 k-points): from 9 s (bands at 12 k-points) to 2.0 min (bands at 320 k-points) on 16 vCPUs (Intel Xeon), summing to 5.3 min.", "BoltzTraP2, band interpolation and Boltzmann transport (20 atoms, 4 bands, 449 irreducible k-points): 6 s on 4 vCPUs (AMD EPYC).", "Together these used 85 vCPU-minutes."]}}